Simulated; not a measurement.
{"formula": "Cs2SnAs2", "space_group": "Ibam", "property": "infrared spectrum", "method": {"name": "r²SCAN+rVV10, from the harmonic vibrations at Γ and the Born charges, with the response to a field in r²SCAN", "program": "dft", "known_error": "In our tests of r²SCAN on 200 measured infrared and Raman lines of 41 crystals, half of the frequencies were within 1.6% and nine in ten within 7%, soft ones worst, but no intensity was compared with a measurement."}, "notes": ["By symmetry, the optical modes are 4Ag + 5B1g + 3B2g + 3B3g, seen in Raman spectra alone; 2B1u + 4B2u + 4B3u, seen in infrared spectra alone; and 2Au, seen in neither.", "Only a few kinds of bond are examined in naming a mode's motion, so it may also stretch others.", "The lines are at their harmonic, transverse frequencies. Stability away from Γ wasn't calculated. Intensities are areas, averaged over directions and for a mole of the formula as it's written. A relative one has the largest as 100, and is null where symmetry forbids the line. Brackets give the direction of the field that is absorbed. Only the main shares of the kinetic energy are given.", "The values leave out spin–orbit coupling.", "The remaining notes are on the crystal's structure and ground state.", "The gap in r²SCAN+rVV10 is typically 20 to 30% too narrow, by our tests."], "structure": {"cell": {"a": 7.707, "b": 14.698, "c": 6.932}, "sites": [["Cs", "8j", 0.1598, 0.3531, 0], ["Sn", "4a", 0, 0, 0.25], ["As", "8j", 0.1758, 0.099, 0]], "relaxed_in": "r²SCAN+rVV10", "starting_structure": "a measured one from the Crystallography Open Database"}, "values": {"infrared_active_lines": 10, "strongest_line_cm-1": 184, "its_intensity_km_per_mol": 430, "total_intensity_km_per_mol": 704, "highest_polar_longitudinal_frequency_cm-1": 231, "lines": [{"frequency_cm-1": 38, "symmetry": "B3g", "relative_intensity": null, "raman_active": true, "kinetic_energy": "Cs 99%"}, {"frequency_cm-1": 44, "symmetry": "B3u (∥ a)", "relative_intensity": 0, "raman_active": false, "kinetic_energy": "Cs 89%"}, {"frequency_cm-1": 46, "symmetry": "B1g", "relative_intensity": null, "raman_active": true, "kinetic_energy": "Cs 89%"}, {"frequency_cm-1": 48, "symmetry": "Ag", "relative_intensity": null, "raman_active": true, "kinetic_energy": "Cs 84%, As 16%"}, {"frequency_cm-1": 50, "symmetry": "B1u (∥ c)", "relative_intensity": 9, "raman_active": false, "kinetic_energy": "Cs 50%, As 27%, Sn 23%"}, {"frequency_cm-1": 50, "symmetry": "Au", "relative_intensity": null, "raman_active": false, "kinetic_energy": "Cs 100%"}, {"frequency_cm-1": 50, "symmetry": "B2u (∥ b)", "relative_intensity": 2, "raman_active": false, "kinetic_energy": "Cs 86%"}, {"frequency_cm-1": 52, "symmetry": "B2g", "relative_intensity": null, "raman_active": true, "kinetic_energy": "Cs 98%"}, {"frequency_cm-1": 54, "symmetry": "B1g", "relative_intensity": null, "raman_active": true, "kinetic_energy": "As 53%, Cs 47%"}, {"frequency_cm-1": 65, "symmetry": "B1g", "relative_intensity": null, "raman_active": true, "kinetic_energy": "Cs 63%, As 37%"}, {"frequency_cm-1": 65, "symmetry": "Ag", "relative_intensity": null, "raman_active": true, "kinetic_energy": "Cs 82%, As 18%"}, {"frequency_cm-1": 74, "symmetry": "B3u (∥ a)", "relative_intensity": 13, "raman_active": false, "kinetic_energy": "Cs 50%, As 45%"}, {"frequency_cm-1": 77, "symmetry": "B2u (∥ b)", "relative_intensity": 2, "raman_active": false, "kinetic_energy": "As 59%, Sn 25%, Cs 16%"}, {"frequency_cm-1": 79, "symmetry": "B2g", "relative_intensity": null, "raman_active": true, "kinetic_energy": "Sn 60%, As 38%"}, {"frequency_cm-1": 81, "symmetry": "Ag", "relative_intensity": null, "raman_active": true, "kinetic_energy": "As 67%, Cs 33%"}, {"frequency_cm-1": 82, "symmetry": "B3g", "relative_intensity": null, "raman_active": true, "kinetic_energy": "Sn 60%, As 39%"}, {"frequency_cm-1": 86, "symmetry": "B2u (∥ b)", "relative_intensity": 7, "raman_active": false, "kinetic_energy": "As 50%, Cs 48%"}, {"frequency_cm-1": 97, "symmetry": "B3u (∥ a)", "relative_intensity": 0, "raman_active": false, "kinetic_energy": "As 67%, Sn 22%"}, {"frequency_cm-1": 142, "symmetry": "B1g", "relative_intensity": null, "raman_active": true, "kinetic_energy": "Sn 50%, As 49%"}, {"frequency_cm-1": 165, "symmetry": "Au", "relative_intensity": null, "raman_active": false, "kinetic_energy": "As 100%", "motion": "stretches Sn–As"}, {"frequency_cm-1": 183, "symmetry": "B3g", "relative_intensity": null, "raman_active": true, "kinetic_energy": "As 61%, Sn 39%", "motion": "stretches Sn–As"}, {"frequency_cm-1": 184, "symmetry": "B1u (∥ c)", "relative_intensity": 100, "raman_active": false, "kinetic_energy": "Sn 55%, As 45%", "motion": "stretches Sn–As"}, {"frequency_cm-1": 186, "symmetry": "B2g", "relative_intensity": null, "raman_active": true, "kinetic_energy": "As 62%, Sn 37%", "motion": "stretches Sn–As"}, {"frequency_cm-1": 194, "symmetry": "Ag", "relative_intensity": null, "raman_active": true, "kinetic_energy": "As 100%", "motion": "stretches Sn–As"}, {"frequency_cm-1": 216, "symmetry": "B3u (∥ a)", "relative_intensity": 14, "raman_active": false, "kinetic_energy": "As 56%, Sn 43%", "motion": "stretches Sn–As"}, {"frequency_cm-1": 223, "symmetry": "B2u (∥ b)", "relative_intensity": 15, "raman_active": false, "kinetic_energy": "As 54%, Sn 45%", "motion": "stretches Sn–As"}, {"frequency_cm-1": 232, "symmetry": "B1g", "relative_intensity": null, "raman_active": true, "kinetic_energy": "As 50%, Sn 49%", "motion": "stretches Sn–As"}]}, "ground_state": {"method": "r²SCAN+rVV10", "program": "dft", "energy_above_hull_meV_per_atom": 0, "magnetic_order": "none"}, "notes_on_the_results": {"notes": ["The Born charges, as means over directions and each element's atoms, are 1.27 for Cs, 2.02 for Sn and −2.28 for As. A line's dipole needn't follow from the mean Born charges, since their principal values run from 0.86 to 4.30 for Sn and from −3.37 to −1.22 for As."]}, "run_times": {"this_property": ["r²SCAN+rVV10 finite-difference Γ-point phonons with their ground state (10 atoms, 48 k-points): 47 s on 16 vCPUs (AMD EPYC).", "r²SCAN DFPT permittivity and Born charges with their ground state (10 atoms, 48 k-points, 5×5×5 k-mesh for the density and further k-points of its own for the field's response): 33 s on 16 vCPUs (AMD EPYC).", "Together these used 21 vCPU-minutes."]}}